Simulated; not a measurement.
{"formula": "Mg4ZnGa2", "space_group": "Cmcm", "property": "Bader charges", "method": {"name": "r²SCAN, with Bader's analysis of the density", "program": "our DFT code", "known_error": "In our tests on over 100 crystals, our DFT code's and VASP's mean charges of an element differed by 0.01 e in the median, and by about 0.3 e at most, in perchlorates, where our DFT code's match a calculation with all the electrons."}, "notes": ["Sites are numbered by element in the order of the structure's list, and are given only where an element's atoms differ by 0.05 e or more.", "A Bader charge is not an oxidation state: in a salt it's usually smaller, and in an alloy it also counts how the atoms share the space.", "Our own script averages the atoms' charges, and gives any maximum of the density on a bond between two like atoms of a non-metal or metalloid to those atoms.", "Electrons between the atoms, as in an electride, count as an atom's unless the density has a maximum there."], "structure": {"cell": {"a": 4.345, "b": 8.813, "c": 14.307}, "sites": [["Mg", "4a", 0, 0, 0], ["Mg", "4c", 0, 0.3152, 0.25], ["Mg", "8f", 0, 0.3754, 0.6415], ["Zn", "4c", 0, 0.0001, 0.25], ["Ga", "8f", 0, 0.3042, 0.0549]], "relaxed_in": "r²SCAN", "starting_structure": "a calculated one from the Alexandria database"}, "values": {"mean_charges_e": {"Mg": 1.46, "Zn": -2.22, "Ga": -1.81}, "charges_of_unlike_sites_e": {"Mg1": 1.49, "Mg2": 1.43, "Mg3": 1.46}, "mean_basin_volumes_Å3": {"Mg": 7.6, "Zn": 38.2, "Ga": 34.2}}, "ground_state": {"method": "r²SCAN", "program": "our DFT code", "energy_above_hull_meV_per_atom": 98, "magnetic_order": "none"}, "run_times": {"this_property": ["Our DFT code, r²SCAN single point with Bader charges (14 atoms, 384 k-points): 18 s on 16 vCPUs (Intel Xeon)."]}}